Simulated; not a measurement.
{"formula": "ThSc4Mg3", "space_group": "P4/mmm", "property": "orbital make-up of the electronic states", "method": {"name": "r²SCAN, with Löwdin's projections of the states", "program": "our DFT code", "known_error": "In our tests on 61 crystals, our DFT code and VASP agreed within 0.05 eV on a centre and 1 point on a share nine times in ten, but another choice of orbitals often changes a share by 10 to 60% of itself, and typically moves a centre by 0.1 eV, or by 0.3 for an early metal's d and 0.7 for a metal's p."}, "notes": ["Our DFT code projects the states on free atoms' orbitals, made orthogonal by Löwdin's method, and our own script averages over energy, so counts and shares are approximate.", "A shell's centre is the mean energy of the middle 80% of its filled states, over all its element's atoms, and its marks are the means around their 10% and 90% points. Its count includes its share of the bonds, so a formally empty shell has one too.", "Energies are from the Fermi level, and states are counted down to −12 eV, or −17 for Th 6d and Sc 3d. A shell may have gaps between its marks, so its centre is a mean and needn't be a level. Weight in a distant band can pull a mark far out, and the centre too.", "Densities of states are of both spins, and are converged to about 5%, except beside narrow peaks and in dips. Those at the Fermi level are averaged over about 0.1 eV, so beside a steep edge they take in its tail.", "The rest of the states lies in shells that aren't named, such as most elements' outer s, or in no orbital, as between the atoms. Most metals' empty p shells aren't projected on, so their neighbours' counts and shares take in part of that weight.", "The d shells of Th and Sc are wide enough to take in part of the neighbours' states, so their weight in the filled states and at the Fermi level can be too high.", "The f shell of Th is empty in the free atom, so its count is mixed in from other states, and its weight in the filled states and at the Fermi level depends much on the projection.", "These states are calculated without spin–orbit coupling, which would split Th 5f and Th 6d."], "caution": "The crystal's structure or ground state is in some doubt; see the notes after the results.", "structure": {"cell": {"a": 3.55, "c": 15.569}, "sites": [["Th", "1a", 0, 0, 0], ["Sc", "2h", 0.5, 0.5, 0.1434], ["Sc", "2h", 0.5, 0.5, 0.3832], ["Mg", "1b", 0, 0, 0.5], ["Mg", "2g", 0, 0, 0.2631]], "relaxed_in": "r²SCAN", "starting_structure": "a calculated one from the Alexandria database"}, "values": {"filled_shells": {"Th 6d": {"electrons_per_atom": 3.5, "centre_eV": -1.33, "lower_mark_eV": -2.6, "upper_mark_eV": -0.4}, "Th 5f": {"electrons_per_atom": 0.4, "centre_eV": -0.63, "lower_mark_eV": -1.6, "upper_mark_eV": -0.1}, "Sc 3d": {"electrons_per_atom": 2.0, "centre_eV": -0.93, "lower_mark_eV": -2.4, "upper_mark_eV": -0.1}}, "states_at_the_fermi_level_per_eV_per_atom": 1.01, "mean_states_per_eV_per_atom_in_ranges_from_the_fermi_level": {"−1.5 to 0 eV": 0.96, "−0.3 to 0 eV": 1.06, "0 to 0.3 eV": 0.93, "0 to 1.5 eV": 1.11}, "shares_at_the_fermi_level_percent": {"Sc 3d": 66, "Th 6d": 9, "Th 5f": 4, "the rest": 21}, "states_at_the_fermi_level_per_eV_per_atom_of_its_element": {"Th 6d": 0.71, "Th 5f": 0.32, "Sc 3d": 1.33}}, "ground_state": {"method": "r²SCAN", "program": "our DFT code", "energy_above_hull_meV_per_atom": 2, "magnetic_order": "ferromagnetic", "kind_of_order_is_decided_in_this_method": false}, "notes_on_the_results": {"notes": ["Within 1.5 eV of the Fermi level the density of states, per eV and atom and averaged over about 0.1 eV, is highest (2.20) at the upper end of that range. Within 1.5 eV of the Fermi level it is lowest (0.68) at the lower end of that range.", "The remaining notes are on the crystal's structure and ground state.", "The magnetic order is undecided, since the lowest states are too close to rank with confidence. DFT often gives a metal weak moments that the real one lacks, so this one's may not be real."]}, "run_times": {"this_property": ["Our DFT code, r²SCAN single point with density of states (8 atoms, 300 k-points, 1,805-point k-mesh for the density of states, spin-polarised): 45 s on 16 vCPUs (Intel Xeon)."]}}